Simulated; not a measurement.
{"formula": "AgCoMnCl6", "space_group": "P-31c", "property": "Bader charges", "method": {"name": "r²SCAN+U (U = 2.3 eV on Co and 1.7 eV on Mn), with Bader's analysis of the density", "program": "our DFT code", "known_error": "In our tests on over 100 crystals, our DFT code's and VASP's mean charges of an element differed by 0.01 e in the median, and by about 0.3 e at most, in perchlorates, where our DFT code's match a calculation with all the electrons."}, "notes": ["A Bader charge is not an oxidation state: in a salt it's usually smaller, and in an alloy it also counts how the atoms share the space.", "Our own script averages the atoms' charges, and gives any maximum of the density on a bond between two like atoms of a non-metal or metalloid to those atoms.", "Electrons between the atoms, as in an electride, count as an atom's unless the density has a maximum there.", "The remaining notes are on the crystal's structure and ground state.", "r²SCAN+U can choose the wrong magnetic order, or give one to a crystal that really has none."], "caution": "The crystal's structure or ground state is in some doubt; see the notes after the results.", "values": {"mean_charges_e": {"Ag": 0.79, "Co": 1.28, "Mn": 1.54, "Cl": -0.6}, "mean_basin_volumes_Å3": {"Ag": 18.0, "Co": 10.5, "Mn": 10.2, "Cl": 26.4}}, "structure": {"cell": {"a": 6.254, "c": 11.624}, "sites": [["Ag", "2b", 0, 0, 0], ["Co", "2c", "1/3", "2/3", 0.25], ["Mn", "2d", "2/3", "1/3", 0.25], ["Cl", "12i", 0, 0.3493, 0.1323]], "relaxed_in": "r²SCAN+U (U = 2.3 eV on Co and 1.7 eV on Mn)", "starting_structure": "a calculated one from the Alexandria database"}, "ground_state": {"method": "r²SCAN+U", "program": "our DFT code", "energy_above_hull_meV_per_atom": 26, "magnetic_order": "ferromagnetic", "kind_of_order_is_decided_in_this_method": false}, "notes_on_the_results": {"notes": ["The remaining notes are on the crystal's structure and ground state.", "The magnetic order is undecided, since the lowest states are too close to rank with confidence.", "The Co and Mn ions lie on a symmetry axis and, by a rough count from the net moment, may have their d level partly filled, and no run started from a Jahn–Teller distortion that alternates from ion to ion. So r²SCAN+U could have missed a gap that needs such a distortion, or an order of the orbitals or charges.", "The crystal comes out as a metal with its U, which suits insulators: a U favours moments, and an order of charges or orbitals that would open a gap can be missed."]}, "run_times": {"this_property": ["Our DFT code, r²SCAN+U single point with Bader charges (18 atoms, 320 k-points, spin-polarised): 80 s on 16 vCPUs (Intel Xeon)."]}}